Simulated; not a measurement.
{"formula": "La11Rh4In9", "space_group": "Cmmm", "property": "orbital make-up of the electronic states", "method": {"name": "r²SCAN, with Löwdin's projections of the states", "program": "our DFT code", "known_error": "In our tests on 61 crystals, our DFT code and VASP agreed within 0.05 eV on a centre and 1 point on a share nine times in ten, but another choice of orbitals often changes a share by 10 to 60% of itself, and typically moves a centre by 0.1 eV, or by 0.3 for an early metal's d and 0.7 for a metal's p."}, "notes": ["Our DFT code projects the states on free atoms' orbitals, made orthogonal by Löwdin's method, and our own script averages over energy, so counts and shares are approximate.", "A shell's centre is the mean energy of the middle 80% of its filled states, over all its element's atoms, and its marks are the means around their 10% and 90% points. Its count includes its share of the bonds, so a formally empty shell has one too.", "Energies are from the Fermi level, and states are counted down to −12 eV, or −17 for La 5d, In 5s and In 5p. A shell may have gaps between its marks, so its centre is a mean and needn't be a level. Weight in a distant band can pull a mark far out, and the centre too.", "Densities of states are of both spins, and are converged to about 5%, except beside narrow peaks and in dips. Those at the Fermi level are averaged over about 0.1 eV, so beside a steep edge they take in its tail.", "The rest of the states lies in shells that aren't named, such as most elements' outer s, or in no orbital, as between the atoms. Most metals' empty p shells aren't projected on, so their neighbours' counts and shares take in part of that weight.", "The d shell of La is wide enough to take in part of the neighbours' states, so its weight in the filled states and at the Fermi level can be too high.", "The f shell of La is empty in the free atom, so its count is mixed in from other states, and its weight in the filled states and at the Fermi level depends much on the projection.", "These states are calculated without spin–orbit coupling, which would split In 5p."], "values": {"filled_shells": {"La 5d": {"electrons_per_atom": 2.1, "centre_eV": -1.92, "lower_mark_eV": -5.0, "upper_mark_eV": -0.3}, "La 4f": {"electrons_per_atom": 0.2, "centre_eV": -1.39, "lower_mark_eV": -3.1, "upper_mark_eV": -0.2}, "Rh 4d": {"electrons_per_atom": 8.3, "centre_eV": -2.28, "lower_mark_eV": -2.9, "upper_mark_eV": -1.3}, "In 5s": {"electrons_per_atom": 1.2, "centre_eV": -5.42, "lower_mark_eV": -6.6, "upper_mark_eV": -3.0}, "In 5p": {"electrons_per_atom": 2.0, "centre_eV": -1.6, "lower_mark_eV": -4.0, "upper_mark_eV": -0.3}}, "states_at_the_fermi_level_per_eV_per_atom": 0.7, "mean_states_per_eV_per_atom_in_ranges_from_the_fermi_level": {"−1.5 to 0 eV": 0.74, "−0.3 to 0 eV": 0.74, "0 to 0.3 eV": 0.63, "0 to 1.5 eV": 0.73}, "shares_at_the_fermi_level_percent": {"La 5d": 47, "In 5p": 31, "Rh 4d": 8, "La 4f": 6, "In 5s": 1, "the rest": 7}, "states_at_the_fermi_level_per_eV_per_atom_of_its_element": {"La 5d": 0.72, "La 4f": 0.094, "Rh 4d": 0.33, "In 5s": 0.024, "In 5p": 0.58}}, "structure": {"cell": {"a": 15.169, "b": 22.534, "c": 3.909}, "sites": [["La", "2a", 0, 0, 0], ["La", "4g", 0.3137, 0, 0], ["La", "4i", 0, 0.1614, 0], ["La", "4i", 0, 0.3754, 0], ["La", "8p", 0.2478, 0.1697, 0], ["Rh", "8q", 0.1584, 0.3956, 0.5], ["In", "2c", 0.5, 0, 0.5], ["In", "8q", 0.0994, 0.2655, 0.5], ["In", "8q", 0.1512, 0.0682, 0.5]], "relaxed_in": "r²SCAN", "starting_structure": "a calculated one from the Alexandria database"}, "ground_state": {"method": "r²SCAN", "program": "our DFT code", "energy_above_hull_meV_per_atom": 0, "magnetic_order": "none"}, "notes_on_the_results": {"notes": ["Within 1.5 eV of the Fermi level the density of states, per eV and atom and averaged over about 0.1 eV, is highest (1.46) at the upper end of that range. Within 1.5 eV of the Fermi level it is lowest (0.53) at +0.45 eV."]}, "run_times": {"this_property": ["Our DFT code, r²SCAN single point with density of states (24 atoms, 81 k-points, 612-point k-mesh for the density of states): 4.9 min on 16 vCPUs (Intel Xeon)."]}}